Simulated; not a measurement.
{"formula": "Sr2CaTeO6", "space_group": "P2_1/c", "property": "lattice thermal conductivity", "of": {"temperature_K": 600}, "method": {"name": "the phonons' Boltzmann equation with three-phonon, four-phonon and isotope scattering, and wave-like tunnelling between branches, on forces from r²SCAN", "program": "The DFT code, phono3py 4.13 and FourPhonon 1.3, with our own scripts for the force constants", "known_error": "In our test of r²SCAN near 300 K on 7 crystals with such strongly damped phonons, it was typically a factor of 1.4 from the measured value, and mostly too low."}, "notes": ["The conductivity is a mean over directions, for the perfect lattice as it is at 0 K, whether or not that survives to this temperature.", "The force constants were fitted to the forces in 70 randomly displaced supercells, with Born charges found by perturbation theory with r²SCAN.", "The strongest bonds set the cubic forces' share, which says little of a loosely held atom.", "The carriers' medians are weighted by the heat that each mode carries, and that of the free path needn't be the product of the other two. These medians follow whichever modes still carry the heat, so more scattering can raise them.", "Branches are counted from the lowest at each wavevector.", "The phonons' mesh has 405 wavevectors, and a listed mode's share of the heat is that of all its equivalent wavevectors together. The modes nearest Γ also stand for the longer waves that the mesh misses, so their shares, and those of the lowest frequencies, depend on the mesh. The four-phonon rates are sampled at random, so the lifetime and share of a mode that is scattered mostly that way can be far off.", "Tunnelling between branches is in the conductivity, and is left out of the shares of the heat and of the medians.", "The grains' walls are taken to scatter every phonon. The values by axis within one grain have the bulk crystal's tunnelling.", "Wavevectors q are in the reciprocal axes of the conventional cell.", "The values leave out spin–orbit coupling.", "The remaining notes are on the crystal's structure and ground state.", "The gap in r²SCAN is typically 20 to 30% too narrow, by our tests."], "caution": "Some of these results are doubtful; see the notes after them.", "values": {"conductivity_W_per_m_K": 1.5, "conductivity_by_axis_W_per_m_K": {"a": 1.5, "b": 1.4, "c": 1.6}, "principal_conductivities_W_per_m_K": [1.4, 1.5, 1.6], "isotopically_pure_conductivity_W_per_m_K": 1.5, "conductivity_in_100_nm_grains_W_per_m_K": 1.3, "conductivity_by_axis_within_one_100_nm_grain_W_per_m_K": {"a": 1.3, "b": 1.2, "c": 1.4}, "frequency_below_which_heat_is_carried_in_100_nm_grains_cm-1": {"50%": 62, "90%": 247}, "percent_of_heat_by_the_lowest_three_branches_in_100_nm_grains": 74, "lattice_thermal_diffusivity_mm2_per_s": 0.54, "isochoric_heat_capacity_MJ_per_m3_K": 2.78, "heat_carriers": {"median_free_path_nm": 13, "median_speed_km_per_s": 3.2, "median_lifetime_ps": 4.0, "percent_of_heat_capacity_that_carries_half_the_heat": 0.33}, "frequency_below_which_heat_is_carried_cm-1": {"50%": 57, "90%": 167}, "percent_of_heat_by_frequency_cm-1": {"0 to 50": 40, "50 to 100": 43, "100 to 150": 5, "150 to 200": 3, "200 to 250": 0, "250 to 300": 3, "300 to 350": 0, "350 to 400": 1, "over 400": 5}, "percent_of_heat_by_branch": {"1": 22, "2": 25, "3": 31, "4": 2, "5": 2, "6": 1, "7 to 60": 17}, "modes_that_carry_the_most_heat": [{"branch": 3, "at": "q = (0, 0, 1/5)", "equivalent_wavevectors": 2, "frequency_cm-1": 52, "speed_km_per_s": 6.0, "lifetime_ps": 8.0, "percent_of_heat": 4.0}, {"branch": 3, "at": "q = (1/9, 1/9, −1/5)", "equivalent_wavevectors": 4, "frequency_cm-1": 59, "speed_km_per_s": 5.6, "lifetime_ps": 5.7, "percent_of_heat": 3.8}, {"branch": 3, "at": "q = (1/9, 1/9, 0)", "equivalent_wavevectors": 4, "frequency_cm-1": 63, "speed_km_per_s": 5.7, "lifetime_ps": 4.9, "percent_of_heat": 3.4}, {"branch": 3, "at": "q = (1/9, 0, −1/5)", "equivalent_wavevectors": 2, "frequency_cm-1": 46, "speed_km_per_s": 6.1, "lifetime_ps": 7.0, "percent_of_heat": 3.3}, {"branch": 3, "at": "q = (0, 1/9, 1/5)", "equivalent_wavevectors": 4, "frequency_cm-1": 63, "speed_km_per_s": 5.6, "lifetime_ps": 4.8, "percent_of_heat": 3.2}, {"branch": 3, "at": "q = (0, 1/9, 0)", "equivalent_wavevectors": 2, "frequency_cm-1": 37, "speed_km_per_s": 5.5, "lifetime_ps": 9.4, "percent_of_heat": 3.2}, {"branch": 3, "at": "q = (1/9, 0, 0)", "equivalent_wavevectors": 2, "frequency_cm-1": 47, "speed_km_per_s": 5.8, "lifetime_ps": 6.6, "percent_of_heat": 2.9}, {"branch": 2, "at": "q = (0, 1/9, 0)", "equivalent_wavevectors": 2, "frequency_cm-1": 24, "speed_km_per_s": 3.7, "lifetime_ps": 14, "percent_of_heat": 2.2}], "heat_capacity_weighted_anharmonic_linewidth_percent_of_frequency": 5.8, "cubic_forces_at_classical_thermal_displacements_percent_of_harmonic": 20, "four_phonon_percent_of_heat_carrying_phonons_scattering": 18, "tunnelling_percent_of_conductivity": 30}, "structure": {"cell": {"a": 5.795, "b": 5.858, "c": 10.037, "beta": 125.04}, "sites": [["Sr", "4e", 0.258, 0.0362, 0.7499], ["Ca", "2a", 0, 0, 0], ["Te", "2d", 0.5, 0, 0.5], ["O", "4e", 0.1958, 0.0226, 0.2723], ["O", "4e", 0.273, 0.6927, 0.0379], ["O", "4e", 0.3551, 0.2342, 0.0435]], "relaxed_in": "r²SCAN", "starting_structure": "a measured one from the Crystallography Open Database"}, "ground_state": {"method": "r²SCAN", "program": "dft", "energy_above_hull_meV_per_atom": 0, "magnetic_order": "none"}, "notes_on_the_results": {"notes": ["The direction of the lowest principal value lies along b.", "The conductivity would be 19% higher without four-phonon scattering, and unchanged in the relaxation-time approximation.", "Our own correction for the longest sound waves, which phono3py's mesh samples poorly, gives 13% of the conductivity.", "Tunnelling isn't calculated again for the mean values without four-phonon scattering, with one isotope of each element and in grains, but is held at 0.45 W/(m K).", "By the fitted force constants, the lowest optical mode at Γ is 90 cm⁻¹, with 68% of its kinetic energy on Sr, 18% on Te and 13% on O; and the lowest mode of the waves that double the cell, at q = (0, 0, 1/2), is 63 cm⁻¹, moving the atoms mostly along a, with 48% of its kinetic energy on Sr, 23% on Te and 21% on O.", "At 600 K its phonons are strongly damped. Heat then also shifts their frequencies, which is left out, and can change the value by a third or more.", "A separate calculation of its harmonic spectrum, by frozen waves, found no imaginary mode at its own wavevectors."]}, "run_times": {"this_property": ["Drawing of randomly displaced supercells: 2 s on 4 vCPUs (Intel Xeon).", "r²SCAN single point, 70 runs: from 8 s (60 atoms, 6 k-points) to 31 s (100 atoms, 9 k-points) on 16 vCPUs (AMD EPYC), summing to 17 min.", "r²SCAN single point, 4 runs: from 16 s (60 atoms, 4 k-points) to 20 s (80 atoms, 2 k-points) on 4 vCPUs (AMD EPYC), summing to 71 s.", "r²SCAN DFPT permittivity and Born charges with their ground state (20 atoms, 36 k-points, further k-points of its own for the field's response): 15 s on 16 vCPUs (AMD EPYC).", "phono3py and FourPhonon, phonon Boltzmann transport with three-phonon scattering and randomly sampled four-phonon processes, after a fit of force constants to given forces (20 atoms, 405 three-phonon q-points): 5.7 min on 16 vCPUs (AMD EPYC).", "Together these used 6.2 vCPU-hours."]}}